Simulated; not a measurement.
{"formula": "NiAsS", "space_group": "P2_13", "property": "phonon-limited electrical resistivity", "method": {"name": "An attempt at harmonic phonons and their coupling to each spin's electrons by linear response in PBEsol, without spin–orbit coupling", "program": "dft", "known_error": "It leaves out magnons and disorder of the spins, and in our tests it gave 0.24 to 0.79 times the measured resistivities of seven magnets that are ordered at 300 K, and Fe's current a polarisation of 21%, against 77% measured in a film (arXiv:2412.20531)."}, "notes": ["It's in PBEsol since the DFT code's linear response in r²SCAN doesn't take magnets."], "caution": "The crystal's structure or ground state is in some doubt; see the notes after the results.", "values": {"resistivity_300K_microohm_cm": null}, "structure": {"cell": {"a": 5.676}, "sites": [["Ni", "4a", 0.2553, 0.2553, 0.2553], ["As", "4a", 0.6311, 0.6311, 0.6311], ["S", "4a", 0.8649, 0.8649, 0.8649]], "relaxed_in": "r²SCAN", "starting_structure": "a measured one from the Crystallography Open Database"}, "ground_state": {"method": "r²SCAN", "program": "dft", "energy_above_hull_meV_per_atom": 0, "magnetic_order": "ferromagnetic", "kind_of_order_is_decided_in_this_method": false}, "notes_on_the_results": {"notes": ["No value is given. PBEsol loses its moments, so the response would be of another state than the ground state's. Either state may be the real one.", "The remaining notes are on the crystal's structure and ground state.", "The magnetic order is undecided, since the lowest states are too close to rank with confidence. DFT often gives a metal weak moments that the real one lacks, so this one's may not be real."]}, "run_times": {"this_property": ["PBEsol single point, 3 runs (12 atoms): from 9 s (54 k-points, spin-polarised) to 75 s (500 k-points) on 4 vCPUs (AMD EPYC), summing to 1.9 min.", "PBEsol relaxation (12 atoms, 250 k-points, spin-polarised, 6 steps): 15 s on 16 vCPUs (AMD EPYC).", "Together these used 12 vCPU-minutes."]}}